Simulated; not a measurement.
{"formula": "C8H6N4O2", "space_group": "P2_1/c", "property": "band gap", "method": {"name": "HSE06, without phonons or spin–orbit coupling, but for the values that name the coupling", "program": "dft", "known_error": "In our tests on crystals of molecules or rare-gas atoms, HSE06's gap was 2 to 4.6 eV narrower than our G₀W₀'s and 3.8 narrower than one measured band gap, though 0.3 above one edge of absorption."}, "notes": ["Coordinates of k are in the reciprocal axes of the conventional cell."], "caution": "The crystal's structure or ground state is in some doubt; see the notes after the results.", "values": {"band_gap_eV": 4.15, "gap_type": "indirect", "valence_top_at": "Γ", "conduction_bottom_at": "zone-boundary point k = (0.5, 0, 0)", "least_direct_gap_eV": 4.41, "least_direct_gap_at": "Γ", "band_gap_with_spin_orbit_eV": 4.15}, "structure": {"cell": {"a": 3.606, "b": 15.898, "c": 13.658, "beta": 105.13}, "sites": [["C", "4e", 0.0679, 0.0077, 0.3684], ["C", "4e", 0.0926, 0.5607, 0.8062], ["C", "4e", 0.0732, 0.0513, 0.7982], ["C", "4e", 0.107, 0.5825, 0.1711], ["C", "4e", 0.2035, 0.1972, 0.8704], ["C", "4e", 0.2457, 0.5236, 0.3383], ["C", "4e", 0.2603, 0.5911, 0.275], ["C", "4e", 0.3101, 0.6369, 0.8521], ["H", "4e", 0.1219, 0.6336, 0.1198], ["H", "4e", 0.1965, 0.0021, 0.4489], ["H", "4e", 0.2939, 0.2261, 0.809], ["H", "4e", 0.3708, 0.5282, 0.4192], ["H", "4e", 0.3949, 0.6493, 0.3074], ["H", "4e", 0.4419, 0.1873, 0.5195], ["O", "4e", 0.4076, 0.6932, 0.8033], ["O", "4e", 0.3993, 0.636, 0.9523], ["N", "4e", 0.003, 0.1018, 0.9593], ["N", "4e", 0.0742, 0.1698, 0.0116], ["N", "4e", 0.0823, 0.1175, 0.8692], ["N", "4e", 0.2004, 0.2304, 0.9584]], "relaxed_in": "r²SCAN+rVV10", "starting_structure": "a measured one from the Crystallography Open Database"}, "ground_state": {"method": "r²SCAN+rVV10", "program": "dft", "energy_above_hull_meV_per_atom": 294, "band_gap_eV": 3.39, "magnetic_order": "none"}, "notes_on_the_results": {"notes": ["Spin–orbit coupling doesn't change the gap in r²SCAN on this structure, and so is taken not to change HSE06's.", "The remaining notes are on the crystal's structure and ground state.", "Its volume ends 7% smaller and its cell's a ends 6% shorter than in the measured structure from which it began. The calculation leaves out thermal and zero-point expansion."]}, "run_times": {"this_property": ["HSE06 single point with band energies (80 atoms, 10 k-points, bands at 7 k-points): 23 s on 32 vCPUs (AMD EPYC).", "r²SCAN single point, 2 runs (80 atoms): 6 s (20 k-points) and 60 s (56 k-points) on 16 vCPUs.", "r²SCAN single point with band energies, 3 runs (80 atoms, 20 k-points): from 12 s (bands at 15 k-points) to 15 s (bands at 39 k-points) on 16 vCPUs (AMD EPYC), summing to 40 s.", "r²SCAN+SOC single point with band energies (80 atoms, 20 k-points, with a search for the band edges over many further k-points): 22 s on 16 vCPUs (AMD EPYC).", "Together these used 46 vCPU-minutes.", "Of these, the runs added for a study of the band edges with spin–orbit coupling (methods run: r²SCAN, r²SCAN+SOC) used 34 vCPU-minutes.", "A calculation may also rest on runs that weren't added for it."]}}